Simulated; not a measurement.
{"formula": "USb", "space_group": "Pm-3m", "property": "Bader charges", "method": {"name": "r²SCAN+rVV10, with Bader's analysis of the density", "program": "our DFT code", "known_error": "In our tests on over 100 crystals, our DFT code's and VASP's mean charges of an element differed by 0.01 e in the median, and by about 0.3 e at most, in perchlorates, where our DFT code's match a calculation with all the electrons."}, "notes": ["A Bader charge is not an oxidation state: in a salt it's usually smaller, and in an alloy it also counts how the atoms share the space.", "Our own script averages the atoms' charges, and gives any maximum of the density on a bond between two like atoms of a non-metal or metalloid to those atoms.", "Electrons between the atoms, as in an electride, count as an atom's unless the density has a maximum there.", "The values leave out spin–orbit coupling.", "The remaining notes are on the crystal's structure and ground state.", "A partly filled 5f shell has several states in r²SCAN, and a calculation can end in one that is up to 0.1 eV per atom above the lowest, with another gap and another ranking of the magnetic orders. In our tests, r²SCAN's volumes for metals with moments on uranium ran from 4% too small to 7% too large.", "DFT can miss strong correlation in the 5f bands of uranium, so the real states at the Fermi level may be quite different.", "r²SCAN+rVV10 can give a metal moments that are too large, or that the real one lacks, and can choose the wrong order."], "caution": "The crystal's structure or ground state is in some doubt; see the notes after the results.", "values": {"mean_charges_e": {"U": 1.13, "Sb": -1.13}, "mean_basin_volumes_Å3": {"U": 23.6, "Sb": 28.7}}, "structure": {"cell": {"a": 3.738}, "sites": [["U", "1a", 0, 0, 0], ["Sb", "1b", 0.5, 0.5, 0.5]], "relaxed_in": "r²SCAN+rVV10", "starting_structure": "a calculated one from the Materials Project"}, "ground_state": {"method": "r²SCAN+rVV10", "program": "our DFT code", "energy_above_hull_meV_per_atom": null, "magnetic_order": "ferromagnetic"}, "notes_on_the_results": {"notes": ["The remaining notes are on the crystal's structure and ground state.", "The ground state's moments on uranium are the spins alone, without the orbital moments that spin–orbit coupling brings. The real moments on uranium, and their order, may be quite different, and in many such metals they vanish."]}, "run_times": {"this_property": ["Our DFT code, r²SCAN+rVV10 single point with Bader charges (2 atoms, 4,394 k-points, spin-polarised): 25 s on 4 vCPUs (AMD EPYC)."]}}